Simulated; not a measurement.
{"material": "Yb₃Ge₅ on O-terminated diamond(111)", "family": "contacts to diamond", "design": {"semiconductor": "diamond", "face": "(111)", "contact": "Yb3Ge5", "termination": "O"}, "name": "Yb₃Ge₅ on O-terminated diamond(111)", "semiconductor": "diamond", "semiconductor_face": "(111)", "contact": "Yb3Ge5", "contact_structure": "AlB₂ type with ordered vacancies", "contact_space_group": "P-62m", "spin": "none, so any magnetic order is left out", "terminating_element": "O", "segregated_element": null, "method": "Periodic cells of alternating semiconductor and contact, each with two interfaces and its own orientation of the contact, which takes the strain. The learned potential PET-MAD chose each cell's endings and arrangement. Our DFT code then relaxed all but the semiconductor's middle in r²SCAN (PAW, 480 eV). A barrier joins r²SCAN's Fermi level to the bulk's HSE06 band edges through the electrostatic potential in that middle, with spin–orbit coupling in the valence edge. It and the interface energy are means of the cell's two interfaces. The interface energy is against the bulk semiconductor and the strained contact, whose strain energy is the learned potential's, at the chemical potentials given, which are in the middle of any range that is left free, and against the pure element for any added atoms. That with no reservoir has each cell at the potentials that favour it least, of those that the two crystals allow. A relaxation has settled once its forces are under 0.12 eV/Å and the next step promises under 0.03 eV, or once they are under 0.35 eV/Å and two steps have gained under 0.03 eV.", "check_against_measurements": {"summary": "This method failed its comparison with measurements on such contacts. Against published hole barriers of 38 contacts on bare or terminated diamond, it was 0.62 eV off (root mean square), and 0.31 eV too high on average. The difference between two contacts or terminations was 0.66 eV off, which ties with the 0.67 eV of predicting none. Compounds and interface energies are unchecked. That comparison came before terminated faces were made to keep their order, and a rerun of most of those cases was no better. The calculated gap is 5.30 eV, against a measured 5.47 (as quoted by Baumann and Nemanich, Journal of Applied Physics 83, 2072, 1998). So these values are this method's, and aren't known to be a real contact's.", "properties": {}}, "notes": ["with one cell, the barrier is that of the arrangement found, and another search could give a different one", "the interface energy includes the added atoms' binding, against their own gas or crystal, so it can be negative", "every interface is clean and at 0 K; the search lets the outer 3 to 4 Å of each crystal mix, which for a reactive metal can take up most or all of the contact, as that may be only 11 Å thick", "the search is short and can miss the lowest arrangement, and the barriers have no image lowering or band bending", "the k-mesh is shifted to leave out the zone's centre, so states at a band's very edge aren't sampled; a negative barrier means that the Fermi level lies in the band, and its size is rough", "VASP supplied the band edges' small steps from the k-mesh to the true extrema, and the spin–orbit shift", "each face has one terminating atom for each of its outer atoms, and the search favoured arrangements that keep that layer on it under the contact"], "caution": "Some of these results are doubtful; see the notes after them.", "electron_barrier_eV": 4.15, "hole_barrier_eV": 1.15, "hse06_band_gap_eV": 5.3, "interface_energy_J_per_m2": -4.92, "interface_energy_with_no_reservoir_J_per_m2": -4.37, "values_are": "means over the cells", "cells_without_a_result": 0, "barrier_standard_error_eV": 0.52, "barrier_standard_error_is": "from the 0.52 eV by which such a contact's cells usually scatter", "chemical_potentials_against_the_elements_eV": {"C": 0.0, "Yb": -0.88, "Ge": -0.53}, "cells": [{"contact_face": "(0001)", "contact_strains_percent": [-3.0, -3.0], "area_angstrom2": 38.4, "formula": "C154Ge15O14Yb12", "electron_barrier_eV": 4.15, "hole_barrier_eV": 1.15, "interface_energy_J_per_m2": -4.92, "k_mesh": [6, 6, 1], "largest_force_eV_per_angstrom": 0.32, "relaxation_settled": true, "thickest_mixed_layer_angstrom": 0.0, "contact_atoms": 27, "contact_atoms_over_3.6_angstrom_from_the_semiconductors": 21, "structure_from_the_learned_potential": {"lattice_angstrom": [[-1.259, 6.541, 0.0], [-5.035, -4.361, 0.0], [-2.17, -0.634, 40.771]], "species": ["Ge", "Ge", "Ge", "Ge", "Ge", "Yb", "Yb", "Yb", "O", "O", "O", "O", "O", "O", "O", "C", "C", "C", "C", "C", "C", "C", "C", "C", "C", "C", "C", "C", "C", "C", "C", "C", "C", "C", "C", "C", "C", "C", "C", "C", "C", "C", "C", "C", "C", "C", "C", "C", "C", "C", "C", "C", "C", "C", "C", "C", "C", "C", "C", "C", "C", "C", "C", "C", "C", "C", "C", "C", "C", "C", "C", "C", "C", "C", "C", "C", "C", "C", "C", "C", "C", "C", "C", "C", "C", "C", "C", "C", "C", "C", "C", "C", "C", "C", "C", "C", "C", "C", "C", "C", "C", "C", "C", "C", "C", "C", "C", "C", "C", "C", "C", "C", "C", "C", "C", "C", "C", "C", "C", "C", "C", "C", "C", "C", "C", "C", "C", "C", "C", "C", "C", "C", "C", "C", "C", "C", "C", "C", "C", "C", "C", "C", "C", "C", "C", "C", "C", "C", "C", "C", "C", "C", "C", "C", "C", "C", "C", "C", "C", "C", "C", "C", "C", "C", "C", "C", "C", "C", "C", "O", "O", "O", "O", "O", "O", "O", "Yb", "Yb", "Yb", "Ge", "Ge", "Ge", "Ge", "Ge", "Yb", "Yb", "Yb", "Ge", "Ge", "Ge", "Ge", "Ge", "Yb", "Yb", "Yb"], "cartesian_positions_angstrom": [[-2.486, -0.012, -15.901], [-5.003, 2.919, -15.847], [-4.622, -1.285, -15.771], [-2.546, 2.476, -15.729], [-1.548, 5.352, -15.724], [-3.609, 4.458, -13.466], [-4.374, 0.92, -13.461], [-0.74, 1.186, -13.465], [-2.5, 0.0, -12.092], [-3.72, 2.332, -11.934], [-3.921, -2.209, -11.943], [-6.179, 2.065, -11.94], [-5.079, -0.137, -11.824], [-1.352, 2.291, -11.825], [-2.359, 4.39, -11.822], [-2.513, 0.001, -10.665], [-3.77, 2.215, -10.581], [-3.809, -2.192, -10.584], [-6.264, 2.153, -10.586], [-5.042, -0.034, -10.518], [-2.481, 4.369, -10.518], [-1.276, 2.201, -10.522], [-3.76, 0.731, -10.058], [-1.258, 0.714, -10.059], [-2.524, -1.442, -10.06], [-5.035, 2.907, -10.022], [-5.037, -1.468, -9.964], [-2.524, 2.912, -9.967], [-1.243, 5.092, -9.958], [-3.766, 0.728, -8.5], [-1.261, 0.718, -8.503], [-2.518, -1.445, -8.506], [-5.03, 2.908, -8.486], [-5.029, -1.464, -8.464], [-2.522, 2.908, -8.466], [-1.245, 5.091, -8.458], [-3.766, -0.728, -7.967], [-5.024, 1.456, -7.961], [-5.035, -2.917, -7.964], [-3.775, 3.644, -7.966], [-1.256, -0.725, -7.97], [-2.516, 1.45, -7.971], [-1.256, 3.631, -7.948], [-3.772, -0.72, -6.423], [-5.028, 1.457, -6.42], [-1.257, -0.727, -6.427], [-3.779, 3.645, -6.423], [-5.039, -2.917, -6.424], [-2.513, 1.448, -6.428], [-1.254, 3.634, -6.419], [-1.259, 6.538, -5.907], [-3.77, 2.186, -5.912], [-2.512, -0.002, -5.907], [-1.256, 2.178, -5.907], [-5.033, 0.002, -5.903], [-2.513, 4.364, -5.908], [-3.782, -2.178, -5.911], [-1.257, 6.539, -4.368], [-2.511, 0.006, -4.368], [-3.776, 2.179, -4.372], [-2.525, 4.36, -4.369], [-3.781, -2.179, -4.37], [-5.027, 0.005, -4.366], [-1.258, 2.18, -4.37], [-5.037, -1.45, -3.856], [-1.258, 5.084, -3.858], [-3.77, 0.728, -3.85], [-5.033, 2.908, -3.856], [-1.252, 0.731, -3.851], [-2.518, 2.904, -3.854], [-2.523, -1.45, -3.855], [-5.036, -1.454, -2.313], [-1.259, 5.088, -2.313], [-3.777, 0.727, -2.313], [-5.036, 2.907, -2.313], [-1.259, 0.727, -2.313], [-2.518, 2.907, -2.313], [-2.518, -1.454, -2.313], [-3.777, -0.727, -1.799], [-5.036, 1.454, -1.799], [-2.518, 1.454, -1.799], [-3.777, 3.634, -1.799], [-5.036, -2.907, -1.799], [-1.259, 3.634, -1.799], [-1.259, -0.727, -1.799], [-3.777, -0.727, -0.257], [-5.036, 1.454, -0.257], [-2.518, 1.454, -0.257], [-3.777, 3.634, -0.257], [-5.036, -2.907, -0.257], [-1.259, 3.634, -0.257], [-1.259, -0.727, -0.257], [-2.518, 0.0, 0.257], [-3.777, 2.18, 0.257], [-1.259, 2.18, 0.257], [-2.518, 4.361, 0.257], [-3.777, -2.18, 0.257], [-5.036, 0.0, 0.257], [-1.259, 6.541, 0.257], [-2.518, 0.0, 1.799], [-3.777, 2.18, 1.799], [-1.259, 2.18, 1.799], [-2.518, 4.361, 1.799], [-3.777, -2.18, 1.799], [-5.036, 0.0, 1.799], [-1.259, 6.541, 1.799], [-1.259, 0.727, 2.313], [-2.518, 2.907, 2.313], [-5.036, -1.454, 2.313], [-1.259, 5.088, 2.313], [-2.518, -1.454, 2.313], [-3.777, 0.727, 2.313], [-5.036, 2.907, 2.313], [-1.252, 0.729, 3.856], [-2.512, 2.907, 3.856], [-5.028, -1.452, 3.855], [-1.245, 5.084, 3.854], [-2.513, -1.452, 3.858], [-3.77, 0.733, 3.853], [-5.028, 2.911, 3.854], [-3.769, 3.634, 4.369], [-1.246, -0.727, 4.363], [-5.028, -2.906, 4.366], [-1.252, 3.634, 4.37], [-3.773, -0.72, 4.37], [-2.511, 1.454, 4.371], [-5.028, 1.458, 4.369], [-1.252, 3.639, 5.907], [-3.776, 3.635, 5.909], [-1.256, -0.727, 5.905], [-5.03, -2.914, 5.902], [-3.775, -0.727, 5.91], [-2.51, 1.45, 5.909], [-5.032, 1.457, 5.906], [-1.251, 2.183, 6.409], [-5.031, 0.006, 6.42], [0.006, -0.003, 6.42], [-3.776, -2.183, 6.42], [-2.521, -0.004, 6.419], [-2.513, 4.364, 6.418], [-3.77, 2.176, 6.417], [-1.261, 2.179, 7.939], [-6.292, 2.178, 7.962], [-5.041, 0.005, 7.965], [-2.529, -0.002, 7.959], [-3.779, -2.183, 7.962], [-3.784, 2.177, 7.961], [-2.519, 4.365, 7.958], [-1.268, 0.721, 8.452], [-2.52, 2.913, 8.454], [-5.036, -1.454, 8.46], [-2.52, -1.456, 8.476], [-5.03, 2.901, 8.498], [-3.79, 0.723, 8.498], [-1.263, 5.095, 8.497], [-1.277, 0.726, 9.947], [-2.515, 2.921, 9.955], [-5.034, -1.463, 9.965], [-2.524, -1.457, 10.011], [-5.028, 2.899, 10.051], [-3.794, 0.721, 10.056], [-1.26, 5.102, 10.052], [-2.512, 1.486, 10.499], [-5.07, -2.922, 10.505], [-1.241, 3.614, 10.518], [-1.294, -0.7, 10.562], [-3.744, 3.642, 10.571], [-3.787, -0.765, 10.577], [-5.04, 1.457, 10.648], [-2.459, 1.596, 11.8], [-5.184, -2.95, 11.807], [-1.176, 3.518, 11.826], [-1.373, -0.605, 11.914], [-3.627, 3.654, 11.926], [-3.822, -0.869, 11.94], [-5.037, 1.46, 12.075], [-1.726, 4.702, 13.451], [-3.932, -2.879, 13.456], [-3.188, 0.602, 13.457], [-0.938, 0.561, 15.717], [-2.899, 2.828, 15.731], [-4.982, -0.941, 15.751], [-2.517, -1.371, 15.831], [-5.042, 1.551, 15.874], [-3.006, 0.758, 18.086], [-4.125, -2.844, 18.086], [-1.704, 4.54, 18.09], [-2.904, 2.834, 20.386], [-0.933, 0.507, 20.355], [-5.026, 1.548, 20.401], [-2.526, -1.387, 20.403], [-4.962, -0.924, 20.356], [-2.977, 0.756, 22.672], [-4.204, -2.822, 22.673], [-1.677, 4.524, 22.672]]}, "structure_relaxed_in_r2scan": {"lattice_angstrom": [[-1.259, 6.541, 0.0], [-5.035, -4.361, 0.0], [-2.252, -0.521, 39.888]], "species": ["Ge", "Ge", "Ge", "Ge", "Ge", "Yb", "Yb", "Yb", "O", "O", "O", "O", "O", "O", "O", "C", "C", "C", "C", "C", "C", "C", "C", "C", "C", "C", "C", "C", "C", "C", "C", "C", "C", "C", "C", "C", "C", "C", "C", "C", "C", "C", "C", "C", "C", "C", "C", "C", "C", "C", "C", "C", "C", "C", "C", "C", "C", "C", "C", "C", "C", "C", "C", "C", "C", "C", "C", "C", "C", "C", "C", "C", "C", "C", "C", "C", "C", "C", "C", "C", "C", "C", "C", "C", "C", "C", "C", "C", "C", "C", "C", "C", "C", "C", "C", "C", "C", "C", "C", "C", "C", "C", "C", "C", "C", "C", "C", "C", "C", "C", "C", "C", "C", "C", "C", "C", "C", "C", "C", "C", "C", "C", "C", "C", "C", "C", "C", "C", "C", "C", "C", "C", "C", "C", "C", "C", "C", "C", "C", "C", "C", "C", "C", "C", "C", "C", "C", "C", "C", "C", "C", "C", "C", "C", "C", "C", "C", "C", "C", "C", "C", "C", "C", "C", "C", "C", "C", "C", "C", "O", "O", "O", "O", "O", "O", "O", "Yb", "Yb", "Yb", "Ge", "Ge", "Ge", "Ge", "Ge", "Yb", "Yb", "Yb", "Ge", "Ge", "Ge", "Ge", "Ge", "Yb", "Yb", "Yb"], "cartesian_positions_angstrom": [[-2.498, -0.094, -15.745], [-5.003, 2.89, -15.717], [-4.723, -1.304, -15.646], [-2.533, 2.401, -15.619], [-1.53, 5.299, -15.609], [-3.654, 4.361, -13.366], [-4.312, 0.89, -13.37], [-0.735, 1.12, -13.363], [-2.52, -0.0, -12.089], [-3.739, 2.289, -11.948], [-3.899, -2.189, -11.944], [-6.229, 2.082, -11.922], [-5.086, -0.094, -11.846], [-1.318, 2.263, -11.855], [-2.417, 4.378, -11.837], [-2.521, 0.001, -10.657], [-3.774, 2.212, -10.583], [-3.808, -2.185, -10.582], [-6.279, 2.162, -10.57], [-5.05, -0.024, -10.526], [-2.5, 4.371, -10.522], [-1.276, 2.198, -10.533], [-3.772, 0.733, -10.058], [-1.269, 0.717, -10.051], [-2.53, -1.442, -10.058], [-5.04, 2.912, -10.026], [-5.04, -1.462, -9.973], [-2.524, 2.917, -9.982], [-1.257, 5.09, -9.975], [-3.777, 0.735, -8.498], [-1.271, 0.727, -8.499], [-2.53, -1.44, -8.5], [-5.043, 2.915, -8.492], [-5.041, -1.454, -8.462], [-2.531, 2.918, -8.469], [-1.26, 5.094, -8.467], [-3.78, -0.718, -7.971], [-5.037, 1.465, -7.964], [-5.043, -2.909, -7.968], [-3.79, 3.644, -7.968], [-1.267, -0.718, -7.968], [-2.524, 1.46, -7.97], [-1.265, 3.638, -7.951], [-3.776, -0.718, -6.429], [-5.037, 1.458, -6.423], [-1.266, -0.719, -6.428], [-3.786, 3.647, -6.426], [-5.044, -2.908, -6.427], [-2.523, 1.455, -6.427], [-1.263, 3.637, -6.419], [-1.265, 6.544, -5.912], [-3.78, 2.188, -5.913], [-2.52, 0.005, -5.906], [-1.264, 2.181, -5.907], [-5.036, 0.003, -5.909], [-2.522, 4.37, -5.914], [-3.786, -2.173, -5.914], [-1.252, 6.54, -4.372], [-2.518, 0.002, -4.366], [-3.778, 2.178, -4.37], [-2.517, 4.356, -4.372], [-3.775, -2.174, -4.371], [-5.037, -0.0, -4.368], [-1.259, 2.176, -4.365], [-5.036, -1.454, -3.854], [-1.26, 5.088, -3.854], [-3.777, 0.725, -3.854], [-5.032, 2.911, -3.856], [-1.253, 0.72, -3.854], [-2.519, 2.902, -3.854], [-2.512, -1.453, -3.854], [-5.036, -1.454, -2.313], [-1.259, 5.088, -2.313], [-3.777, 0.727, -2.313], [-5.036, 2.907, -2.313], [-1.259, 0.727, -2.313], [-2.518, 2.907, -2.313], [-2.518, -1.454, -2.313], [-3.777, -0.727, -1.799], [-5.036, 1.454, -1.799], [-2.518, 1.454, -1.799], [-3.777, 3.634, -1.799], [-5.036, -2.907, -1.799], [-1.259, 3.634, -1.799], [-1.259, -0.727, -1.799], [-3.777, -0.727, -0.257], [-5.036, 1.454, -0.257], [-2.518, 1.454, -0.257], [-3.777, 3.634, -0.257], [-5.036, -2.907, -0.257], [-1.259, 3.634, -0.257], [-1.259, -0.727, -0.257], [-2.518, 0.0, 0.257], [-3.777, 2.18, 0.257], [-1.259, 2.18, 0.257], [-2.518, 4.361, 0.257], [-3.777, -2.18, 0.257], [-5.036, 0.0, 0.257], [-1.259, 6.541, 0.257], [-2.518, 0.0, 1.799], [-3.777, 2.18, 1.799], [-1.259, 2.18, 1.799], [-2.518, 4.361, 1.799], [-3.777, -2.18, 1.799], [-5.036, 0.0, 1.799], [-1.259, 6.541, 1.799], [-1.259, 0.727, 2.313], [-2.518, 2.907, 2.313], [-5.036, -1.454, 2.313], [-1.259, 5.088, 2.313], [-2.518, -1.454, 2.313], [-3.777, 0.727, 2.313], [-5.036, 2.907, 2.313], [-1.26, 0.729, 3.854], [-2.516, 2.903, 3.855], [-5.04, -1.456, 3.854], [-1.262, 5.088, 3.855], [-2.521, -1.452, 3.856], [-3.778, 0.728, 3.856], [-5.032, 2.905, 3.855], [-3.772, 3.633, 4.367], [-1.261, -0.724, 4.368], [-5.032, -2.91, 4.369], [-1.26, 3.635, 4.37], [-3.782, -0.728, 4.368], [-2.518, 1.45, 4.372], [-5.037, 1.452, 4.37], [-1.26, 3.634, 5.912], [-3.769, 3.635, 5.911], [-1.257, -0.719, 5.91], [-5.031, -2.91, 5.912], [-3.779, -0.729, 5.912], [-2.516, 1.455, 5.913], [-5.029, 1.454, 5.912], [-1.254, 2.18, 6.422], [-5.036, 0.002, 6.426], [0.008, -0.002, 6.426], [-3.769, -2.186, 6.428], [-2.522, -0.001, 6.423], [-2.513, 4.372, 6.425], [-3.773, 2.182, 6.428], [-1.258, 2.182, 7.953], [-6.284, 2.185, 7.968], [-5.036, 0.001, 7.968], [-2.518, 0.0, 7.965], [-3.766, -2.182, 7.97], [-3.773, 2.173, 7.971], [-2.506, 4.368, 7.967], [-1.256, 0.726, 8.468], [-2.516, 2.914, 8.469], [-5.026, -1.457, 8.471], [-2.509, -1.453, 8.484], [-5.02, 2.902, 8.502], [-3.783, 0.72, 8.502], [-1.248, 5.102, 8.499], [-1.261, 0.725, 9.976], [-2.51, 2.917, 9.98], [-5.025, -1.46, 9.987], [-2.514, -1.454, 10.02], [-5.022, 2.901, 10.06], [-3.783, 0.715, 10.061], [-1.249, 5.098, 10.05], [-2.507, 1.475, 10.527], [-5.056, -2.913, 10.527], [-1.24, 3.62, 10.537], [-1.274, -0.707, 10.569], [-3.744, 3.646, 10.582], [-3.777, -0.759, 10.592], [-5.032, 1.454, 10.653], [-2.464, 1.552, 11.846], [-5.141, -2.927, 11.845], [-1.199, 3.561, 11.859], [-1.311, -0.621, 11.92], [-3.659, 3.649, 11.942], [-3.81, -0.83, 11.962], [-5.035, 1.45, 12.082], [-1.757, 4.727, 13.366], [-3.897, -2.817, 13.366], [-3.276, 0.62, 13.378], [-0.98, 0.644, 15.649], [-2.87, 2.84, 15.632], [-5.034, -0.92, 15.661], [-2.537, -1.325, 15.714], [-5.079, 1.589, 15.745], [-3.109, 0.721, 17.833], [-4.1, -2.822, 17.832], [-1.741, 4.663, 17.831], [-2.747, 2.807, 19.965], [-0.98, 0.537, 19.938], [-5.027, 1.629, 19.967], [-2.55, -1.398, 19.971], [-4.991, -0.862, 19.942], [-3.06, 0.71, 22.08], [-4.256, -2.78, 22.081], [-1.698, 4.655, 22.08]]}}], "notes_on_the_results": {"notes": ["the search could add or remove atoms at the chemical potentials given, as if from a reservoir, and the interface energy includes what that gained; had the two crystals been their only source, with pure elements left over, the same cells would give −4.37 J/m², or less if those elements reacted in turn", "the learned potential has this contact's own cell up to 6% from r²SCAN's, so its choice of cells, and the strain energy that the interface energy rests on, are less sure"]}, "run_times": ["structure search with the learned potential PET-MAD (195 atoms): 1,145 s on 16 vCPUs (AMD EPYC).", "r²SCAN relaxation in our DFT code (195 atoms): 1,286 s on 16 vCPUs (AMD EPYC).", "r²SCAN single point in our DFT code (195 atoms): 2,585 s on 16 vCPUs (AMD EPYC)."]}